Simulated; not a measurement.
{"subject": "A step of wet etching: the Ge–Si bond of Ge(SiH₃)(OH)F–SiH₃, attacked in water by H₂O₂, as an oxidant, with 3 further water molecules", "context": "The cluster is a free molecule that stands for one site of SiGe, with no lattice to hold it. The etchant is met in peroxide baths. Clusters and etchants are crossed systematically, so this needn't be a workable etch, and one step's rate isn't a film's etch rate.", "cluster_smiles": "[OH][Ge:1]([F])([SiH3])[SiH3:2]", "etchant_smiles": "[OH:3][OH:4]", "numbered_atoms": "1 is the centre, 2 leaves it, and 3 or an atom like it attacks, and parts from 4. Protons on N, O, S and halogens are free to move, so the names are of the starting forms.", "total_charge": 0, "method": {"search": "A learned potential (OrbMol-v2), with a correction for the solvent that we fitted to DFT, searched at random for the complexes, intermediates and saddles, with protons passing directly or by way of the other molecules. It kept only paths on which the named etchant breaks the named bond, though a water may bind the centre too, and which leave the cluster's other bonds whole. So an attack by another of the molecules, on another bond or on a capping group may be faster. Most of that search ran on a quicker network that we taught to copy the potential, which then refined the lowest. A further search sought only a 1,2-shift, in which the oxidant's O binds one end of the bond, and the other end moves on to it as the oxidant splits. All structures are closed shells, so no path by way of radicals, or of the solid's own electrons and holes, was searched.", "structures_and_vibrations": "B3LYP-D4 in PySCF, in a C-PCM continuum of water with SMD's radii (but at least 2 Å for metals), then converged the lowest candidates, followed each saddle downhill to both its ends by relaxations in short steps, and gave the vibrations, by differences of its forces. Its basis is def2-SVP on H to F, and def2-TZVP on heavier atoms without the main groups' f functions, with diffuse functions on N, chalcogens and halogens. Every structure, vibration and energy here is from DFT or beyond. ", "energies": "Final energies are single points by PySCF, in the def2-TZVPD basis with density fitting, in SMD's continuum of water at 25 °C, with SMD18's radii for Br and I and at least 2 Å for each metal. Elements past Kr have def2's scalar-relativistic core potentials, and there is no other relativity, no spin–orbit coupling and no counterpoise correction. The second continuum is C-PCM, with 1.2 times the van der Waals radii (1.32 Å for H, and at least 2.4 Å for metals) and no surface tensions. The values in a vacuum are on the same structures. There most ions with two or more negative charges don't bind their last electrons, which only the basis holds in. CCSD(T) is a composite estimate of its basis limit in a vacuum, with ωB97M-V's solvation energy added: Hartree–Fock in quadruple zeta, MP2's correlation extrapolated from triple and quadruple zeta (both by PySCF), and Psi4's DLPNO-CCSD(T) less its local MP2 in triple zeta, with its normal cut-offs, but for a tight one on pairs and looser ones on triples. The bases are jun-cc-pV(n+d)Z for H, B to F and Al to Cl, cc-pwCVnZ for the d block, and aug-cc-pwCVnZ less its highest diffuse shell for the heavier p block, with core potentials from Cu on. The d block's outer cores and the heavier p block's d shells are correlated, and other cores are frozen. On 14 small reactions of ours, the local approximation was 0.014 eV (0.6% of their mean size) from canonical CCSD(T) on average, and at most 0.04 eV (3%), and bound every complex a little too weakly.", "charges_and_bond_orders": "Charges, Wiberg's bond orders (both in intrinsic atomic orbitals) and frontier levels are ωB97M-V's in SMD. Atoms are numbered by their lines in that point's own structure, and angles are in degrees.", "free_energies": "A free energy adds to each method's energy the zero-point and thermal terms of a rigid rotor and harmonic oscillator, with Grimme's free-rotor entropy for soft modes, at 1 mol/L. Each state is the lowest arrangement that was found for it, with no symmetry number or entropy of conformers, so values are for one bond. Changes of conformer and of hydrogen bonds, the moves of protons away from an intermediate's centre or within the reactants' and products' complexes, and a metal's uptake of water are all taken to be fast.", "barriers_and_rates": "The barrier is the largest rise in free energy along the path, from the separate reactants, their complex, or any intermediate that is reached before that rise's top. B3LYP-D4, with estimated thermal terms, judges which minima off the path are so reached. But where such a minimum seemed deep enough to raise the barrier, and its way in lay within about 30 kJ/mol of that top, ωB97M-V at 25 °C settles it for all methods. Every method's barrier is along the path that is lowest by ωB97M-V, which needn't be its own lowest. Rates are Eyring's, with no tunnelling or recrossing. The continuum is that of pure water at 25 °C at every temperature, which is a rough stand-in for a hot or concentrated bath, and its own entropy is counted in the energy. Bringing molecules together costs a gas's entropy here, so a barrier from the separate reactants probably grows too fast with temperature, by roughly 15 kJ/mol in 100 K, and these rates give no reliable activation energy."}, "known_errors": "These calculations missed their check against measurements, in every method. On 31 measured rates of molecules in water, ωB97M-V's barriers are 13 kJ/mol (17%) off on average, which is over a hundredfold in rate. It orders 49 of 53 clearly different pairs of molecules' rates rightly, but its differences are about as far off as the measured ones are large. Against 19 etch rates of Si, Ge and their compounds, each taken as one site's barrier, it's 27 kJ/mol (30%) off, and orders only 16 of 21 clear pairs rightly, so it doesn't predict selectivities. Its 22 activation energies are 30 kJ/mol (51%) too low on average. No molecule tested an oxidation, fluoride's attack on Si, or any bond of Si or Ge but Si–O, and nothing tested HfO₂, ZrO₂, a low-k film or any III–V compound but AlN. For bonds of Ge, ωB97M-V rightly makes SiGe slower than Si in TMAH, but with a barrier 40 kJ/mol (46%) too high. That of Ge in H₂O₂ is 57 (83%) too high, which wrongly makes it slower than Si there, though it really etches far faster. In our oxidations by peroxides, ωB97M-V is on average 14 kJ/mol (about 12% of the barrier) above CCSD(T) at 100 highest saddles whose O–O is over 1.7 Å, by up to 49, but on average level with it at 292 shorter ones. So a barrier with a long O–O is probably too high, and its choice between two mechanisms with unlike O–O lengths is unreliable. The products' complex is the lowest oxidised form that was found, which may lie further steps beyond the last saddle. In our own tests, three new searches in place of the one, with an earlier and less thorough way of following them up, moved 102 barriers by 4 kJ/mol (6%) on average, 13 of them by over 10, and by at most 26. Converging and vibrating the structures again in a triple-zeta basis on every atom moved 21 smaller cases' barriers by 1.2 kJ/mol (1.4%) on average, and by at most 4. The forces leave out the grid's response. Adding it, on a finer grid, moved 34 structures' free energies by 0.3 kJ/mol on average (0.4% of a typical barrier), and by at most 3.", "separate_reactants": {"about": "The zero of every level is the cluster alone at 1 mol/L, and the etchant together with its waters at 1 mol/L, each in the continuum.", "cluster": {"centre": "Ge2", "centre's_charge": 0.91, "centre's_neighbours": [{"atoms": "Ge2–Si5", "group": "SiH₃, which leaves", "length_ang": 2.404, "bond_order": 0.94, "charge": 0.44}, {"atoms": "Ge2–O1", "group": "OH", "length_ang": 1.812, "bond_order": 0.79, "charge": -0.87, "hydrogen_bonds_accepted": 0, "angle_from_the_leaving_atom": 105}, {"atoms": "Ge2–F3", "group": "F", "length_ang": 1.821, "bond_order": 0.57, "charge": -0.61, "hydrogen_bonds_accepted": 0, "angle_from_the_leaving_atom": 104}, {"atoms": "Ge2–Si4", "group": "SiH₃", "length_ang": 2.411, "bond_order": 0.93, "charge": 0.43, "angle_from_the_leaving_atom": 127}], "highest_filled_eV": -9.652, "lowest_empty_eV": 0.8}, "etchant_with_its_waters": {"molecules": "H₂O₂ + 3 H₂O", "highest_filled_eV": -10.452}}, "mechanism": "oxidation in several steps", "lowest_path_found": [{"point": "the reactants' complex", "molecules": "GeSi₂H₇OF + H₂O₂ + 3 H₂O", "free_energy_at_25_C_kJ_per_mol": {"ωB97M-V": 19.9, "PBE0-D3(BJ)": 14.9, "r²SCAN-D4": 13.5, "LC-ωPBE-D3(BJ)": 21.0, "ωB97M-V in C-PCM": 20.7}, "energy_without_thermal_terms_by_ωB97M-V_kJ_per_mol": -37.0, "centre": "Ge2", "centre's_charge": 0.88, "centre's_neighbours": [{"atoms": "Ge2–Si5", "group": "SiH₃, which leaves", "length_ang": 2.405, "bond_order": 0.95, "charge": 0.45}, {"atoms": "Ge2–O1", "group": "OH", "length_ang": 1.803, "bond_order": 0.81, "charge": -0.84, "hydrogen_bonds_accepted": 1, "angle_from_the_leaving_atom": 106}, {"atoms": "Ge2–F3", "group": "F", "length_ang": 1.842, "bond_order": 0.54, "charge": -0.58, "hydrogen_bonds_accepted": 1, "angle_from_the_leaving_atom": 104}, {"atoms": "Ge2–Si4", "group": "SiH₃", "length_ang": 2.409, "bond_order": 0.94, "charge": 0.45, "angle_from_the_leaving_atom": 128}]}, {"point": "held point 1", "what": "No clearly lower saddle was found for this part, in which Si5–O6 forms, while H21 moves from O9 to O8 and H22 moves from O6 to O9. So B3LYP-D4 held that bond at a series of lengths, and relaxed each structure from its neighbour, starting from an arrangement that the learned potential had searched for. This is that scan's highest point.", "scan's_lengths_ang": [1.8, 1.94, 2.01, 2.09, 2.13, 2.29, 2.44, 2.6], "scan's_B3LYP-D4_energies_above_a_minimum_with_the_bond_whole_kJ_per_mol": [0.2, 5.7, 11.6, -6.6, -7.7, -11.1, -13.8, -15.7], "free_energy_at_25_C_kJ_per_mol": {"ωB97M-V": 73.9, "PBE0-D3(BJ)": 67.8, "r²SCAN-D4": 58.3, "LC-ωPBE-D3(BJ)": 80.9, "ωB97M-V in C-PCM": 81.5}, "energy_without_thermal_terms_by_ωB97M-V_kJ_per_mol": 24.8, "centre": "Ge2", "centre's_charge": 0.73, "centre's_neighbours": [{"atoms": "Ge2–Si5", "group": "SiH₃(O), which leaves", "length_ang": 2.566, "bond_order": 0.69, "charge": 0.65}, {"atoms": "Ge2–O1", "group": "OH", "length_ang": 1.849, "bond_order": 0.76, "charge": -0.89, "hydrogen_bonds_accepted": 0, "angle_from_the_leaving_atom": 115}, {"atoms": "Ge2–F3", "group": "F", "length_ang": 1.895, "bond_order": 0.5, "charge": -0.6, "hydrogen_bonds_accepted": 1, "angle_from_the_leaving_atom": 105}, {"atoms": "Ge2–Si4", "group": "SiH₃", "length_ang": 2.435, "bond_order": 0.95, "charge": 0.39, "angle_from_the_leaving_atom": 136}], "other_changing_bonds": [{"atoms": "Si5–O6", "length_ang": 2.012, "bond_order": 0.35}]}, {"point": "intermediate 1", "what": "an intermediate with the bond whole", "molecules": "GeSi₂H₈O₃F⁻ + H₃O⁺ + 2 H₂O", "free_energy_at_25_C_kJ_per_mol": {"ωB97M-V": 64.6, "PBE0-D3(BJ)": 61.4, "r²SCAN-D4": 52.6, "LC-ωPBE-D3(BJ)": 77.8, "ωB97M-V in C-PCM": 72.4}, "energy_without_thermal_terms_by_ωB97M-V_kJ_per_mol": 10.6, "centre": "Ge2", "centre's_charge": 0.65, "centre's_neighbours": [{"atoms": "Ge2–Si5", "group": "SiH₃(O), which leaves", "length_ang": 2.708, "bond_order": 0.55, "charge": 0.76}, {"atoms": "Ge2–O1", "group": "OH", "length_ang": 1.867, "bond_order": 0.74, "charge": -0.91, "hydrogen_bonds_accepted": 0, "angle_from_the_leaving_atom": 114}, {"atoms": "Ge2–F3", "group": "F", "length_ang": 1.92, "bond_order": 0.48, "charge": -0.61, "hydrogen_bonds_accepted": 1, "angle_from_the_leaving_atom": 104}, {"atoms": "Ge2–Si4", "group": "SiH₃", "length_ang": 2.453, "bond_order": 0.94, "charge": 0.36, "angle_from_the_leaving_atom": 142}]}, {"point": "saddle 1", "what": "Between the two ends of its descents, Ge2–Si5 breaks, H24 moves from O10 to O1 and H25 moves from O8 to O10.", "unstable_mode_per_cm": "604i", "that_mode_mostly_changes": ["O8–H25", "O10–H25"], "free_energy_at_25_C_kJ_per_mol": {"ωB97M-V": 62.0, "PBE0-D3(BJ)": 58.1, "r²SCAN-D4": 48.2, "LC-ωPBE-D3(BJ)": 74.3, "ωB97M-V in C-PCM": 62.1}, "energy_without_thermal_terms_by_ωB97M-V_kJ_per_mol": 18.2, "note": "By ωB97M-V, with the thermal terms, it lies under a neighbouring minimum, and so is no barrier from that side.", "centre": "Ge2", "centre's_charge": 0.64, "centre's_neighbours": [{"atoms": "Ge2–Si5", "group": "SiH₃(O), which leaves", "length_ang": 2.71, "bond_order": 0.52, "charge": 0.78}, {"atoms": "Ge2–O1", "group": "OH", "length_ang": 1.907, "bond_order": 0.67, "charge": -0.83, "hydrogen_bonds_accepted": 1, "angle_from_the_leaving_atom": 93}, {"atoms": "Ge2–F3", "group": "F", "length_ang": 1.873, "bond_order": 0.54, "charge": -0.64, "hydrogen_bonds_accepted": 0, "angle_from_the_leaving_atom": 111}, {"atoms": "Ge2–Si4", "group": "SiH₃", "length_ang": 2.462, "bond_order": 0.94, "charge": 0.35, "angle_from_the_leaving_atom": 149}], "other_changing_bonds": [{"atoms": "O1–H24", "length_ang": 1.519, "bond_order": 0.2}, {"atoms": "O8–H25", "length_ang": 1.23, "bond_order": 0.4}, {"atoms": "O10–H24", "length_ang": 1.035, "bond_order": 0.64}, {"atoms": "O10–H25", "length_ang": 1.192, "bond_order": 0.44}]}, {"point": "intermediate 2", "what": "an intermediate with the bond broken and nothing in its place", "molecules": "GeSiH₅OF + SiH₄O₂ + 3 H₂O", "free_energy_at_25_C_kJ_per_mol": {"ωB97M-V": 20.6, "PBE0-D3(BJ)": 33.1, "r²SCAN-D4": 27.6, "LC-ωPBE-D3(BJ)": 52.0, "ωB97M-V in C-PCM": 16.3}, "energy_without_thermal_terms_by_ωB97M-V_kJ_per_mol": -37.3, "centre": "Ge2", "centre's_charge": 0.49, "centre's_neighbours": [{"atoms": "Ge2–Si5", "group": "SiH₃(O), which leaves", "length_ang": 5.368, "bond_order": 0, "charge": 1.01}, {"atoms": "Ge2–O1", "group": "OH₂", "length_ang": 2.043, "bond_order": 0.51, "charge": -0.68, "hydrogen_bonds_accepted": 0, "angle_from_the_leaving_atom": 43}, {"atoms": "Ge2–F3", "group": "F", "length_ang": 1.915, "bond_order": 0.53, "charge": -0.6, "hydrogen_bonds_accepted": 1, "angle_from_the_leaving_atom": 81}, {"atoms": "Ge2–Si4", "group": "SiH₃", "length_ang": 2.512, "bond_order": 0.98, "charge": 0.31, "angle_from_the_leaving_atom": 52}]}, {"point": "saddle 2", "what": "Between the two ends of its descents, Ge2–O7 forms, O6–O7 breaks, H11 moves from O1 to O10, H18 moves from O10 to O9 and H23 moves from O9 to O6.", "unstable_mode_per_cm": "410i", "that_mode_mostly_changes": ["O6–O7", "Ge2–O7"], "free_energy_at_25_C_kJ_per_mol": {"ωB97M-V": 66.4, "PBE0-D3(BJ)": 67.8, "r²SCAN-D4": 39.8, "LC-ωPBE-D3(BJ)": 107.3, "ωB97M-V in C-PCM": 62.3}, "energy_without_thermal_terms_by_ωB97M-V_kJ_per_mol": 18.7, "centre": "Ge2", "centre's_charge": 0.53, "centre's_neighbours": [{"atoms": "Ge2–Si5", "group": "SiH₃(O), which leaves", "length_ang": 4.5, "bond_order": 0, "charge": 1.02}, {"atoms": "Ge2–O1", "group": "OH₂", "length_ang": 2.034, "bond_order": 0.51, "charge": -0.69, "hydrogen_bonds_accepted": 0, "angle_from_the_leaving_atom": 85}, {"atoms": "Ge2–F3", "group": "F", "length_ang": 1.885, "bond_order": 0.54, "charge": -0.65, "hydrogen_bonds_accepted": 0, "angle_from_the_leaving_atom": 171}, {"atoms": "Ge2–Si4", "group": "SiH₃", "length_ang": 2.493, "bond_order": 0.96, "charge": 0.32, "angle_from_the_leaving_atom": 78}, {"atoms": "Ge2–O7", "group": "OH(O)", "length_ang": 2.476, "bond_order": 0.22, "charge": -0.4, "hydrogen_bonds_accepted": 0, "angle_from_the_leaving_atom": 28}], "other_changing_bonds": [{"atoms": "O6–O7", "length_ang": 1.603, "bond_order": 0.85}], "other_imaginary_modes_counted_as_real_per_cm": ["15i"]}, {"point": "the products' complex", "molecules": "GeSi₂H₇O₂F + 4 H₂O", "free_energy_at_25_C_kJ_per_mol": {"ωB97M-V": -434.7, "PBE0-D3(BJ)": -418.0, "r²SCAN-D4": -431.2, "LC-ωPBE-D3(BJ)": -429.1, "ωB97M-V in C-PCM": -436.8}, "energy_without_thermal_terms_by_ωB97M-V_kJ_per_mol": -494.3, "centre": "Ge2", "centre's_charge": 1.36, "centre's_neighbours": [{"atoms": "Ge2–Si5", "group": "SiH₃(O), which leaves", "length_ang": 3.195, "bond_order": 0, "charge": 1.01}, {"atoms": "Ge2–O1", "group": "OH", "length_ang": 1.776, "bond_order": 0.82, "charge": -0.85, "hydrogen_bonds_accepted": 1}, {"atoms": "Ge2–F3", "group": "F", "length_ang": 1.792, "bond_order": 0.6, "charge": -0.58, "hydrogen_bonds_accepted": 0}, {"atoms": "Ge2–Si4", "group": "SiH₃", "length_ang": 2.392, "bond_order": 0.92, "charge": 0.47}, {"atoms": "Ge2–O7", "group": "O(Si)", "length_ang": 1.795, "bond_order": 0.72, "charge": -0.96, "hydrogen_bonds_accepted": 1}]}], "barrier": {"at_25_C_kJ_per_mol": {"ωB97M-V": 73.9, "PBE0-D3(BJ)": 67.8, "r²SCAN-D4": 58.3, "LC-ωPBE-D3(BJ)": 107.3, "ωB97M-V in C-PCM": 81.5}, "range_over_the_methods_kJ_per_mol": 49.0, "that_range_as_percent_of_ωB97M-V's_barrier": 66, "by_ωB97M-V_it_runs": "from the separate reactants to held point 1", "its_parts_by_ωB97M-V_kJ_per_mol": {"energy_in_a_vacuum": 7.0, "the_continuum": 17.8, "zero_point_energy": -2.9, "thermal_enthalpy": -1.3, "minus_T_times_entropy": 53.3}, "the_same_rise_by_the_structures'_B3LYP-D4_kJ_per_mol": 69.4}, "rates": [{"celsius": 25, "barrier_by_ωB97M-V_kJ_per_mol": 73.9, "log10_of_the_rate_per_second_with_1_mol_per_L_of_etchant": {"ωB97M-V": -0.2, "PBE0-D3(BJ)": 0.9, "r²SCAN-D4": 2.6, "LC-ωPBE-D3(BJ)": -6.0, "ωB97M-V in C-PCM": -1.5}, "log10_of_the_dilute_rate_constant_from_the_separate_reactants_by_ωB97M-V_L_per_mol_s": -0.2}, {"celsius": 80, "barrier_by_ωB97M-V_kJ_per_mol": 84.5, "log10_of_the_rate_per_second_with_1_mol_per_L_of_etchant": {"ωB97M-V": 0.4, "PBE0-D3(BJ)": 1.3, "r²SCAN-D4": 2.7, "LC-ωPBE-D3(BJ)": -4.4, "ωB97M-V in C-PCM": -0.8}}], "net_reaction": {"about": "That bond's reaction with the neutral reagent, between separate molecules in the continuum with no explicit water, each at 1 mol/L but for water, which is pure. The path's own products may differ from these, as by taking up water. Against eight measured equilibria, ωB97M-V's net reactions are 28 kJ/mol (109%) too favourable for the four in which HF replaces a borate's OH, and 6 (47%) off on average for the rest.", "smiles": "OO + [OH][Ge]([F])([SiH3])[SiH3] >> O + [OH][Ge]([F])([SiH3])[O][SiH3]", "free_energy_at_25_C_kJ_per_mol": {"ωB97M-V": -455.3, "PBE0-D3(BJ)": -433.5, "r²SCAN-D4": -446.9, "LC-ωPBE-D3(BJ)": -448.9, "CCSD(T)": -464.5, "ωB97M-V in C-PCM": -456.1}, "energy_without_thermal_terms_by_ωB97M-V_kJ_per_mol": -468.3}, "other_saddles_or_held_points": {"about": "These are the structures' own B3LYP-D4 energies, with no thermal terms, above the reactants' complex. None is on the paths above.", "list": [{"between": ["the reactants' complex", "an adduct"], "is_a_saddle": true, "energy_kJ_per_mol": 41.6, "changing_bonds_ang": ["Ge–O 2.07", "O–H 1.45", "O–H 1.26", "O–H 1.16", "O–H 1.06"]}, {"between": ["the reactants' complex", "an intermediate with the bond whole"], "is_a_saddle": true, "energy_kJ_per_mol": 66.6, "changing_bonds_ang": ["O–H 1.23", "Si–O 1.93", "O–H 1.63", "O–H 1.19"]}, {"between": ["intermediate 1", "an intermediate with the bond whole"], "is_a_saddle": true, "energy_kJ_per_mol": 67.0, "changing_bonds_ang": ["O–H 1.28", "O–H 1.15"]}, {"between": ["intermediate 1", "an adduct"], "is_a_saddle": true, "energy_kJ_per_mol": 69.3, "changing_bonds_ang": ["Ge–O 2.65", "Si–O 2.29"]}, {"between": ["intermediate 1", "an intermediate with the bond broken and nothing in its place"], "is_a_saddle": true, "energy_kJ_per_mol": 72.1, "changing_bonds_ang": ["Ge–Si 2.58", "Si–O 1.81"]}, {"between": ["the products' complex", "an intermediate with the bond broken and nothing in its place"], "is_a_saddle": true, "energy_kJ_per_mol": 73.4, "changing_bonds_ang": ["Ge–O 2.72", "O–O 1.59", "O–H 1.02", "O–H 1.55"]}, {"between": ["the products' complex", "an adduct"], "is_a_saddle": true, "energy_kJ_per_mol": 74.9, "changing_bonds_ang": ["Ge–Si 2.49", "Ge–O 1.97", "Si–O 2.38", "O–O 1.64"]}, {"between": ["intermediate 2", "an adduct"], "is_a_saddle": true, "energy_kJ_per_mol": 77.2, "changing_bonds_ang": ["Ge–Si 2.39", "Ge–O 2.46", "Si–O 2.15"]}, {"between": ["the products' complex", "a side reaction's product"], "is_a_saddle": true, "energy_kJ_per_mol": 90.9, "changing_bonds_ang": ["O–Ge 2.00", "Ge–Si 2.51", "Si–O 2.39", "O–O 1.67"]}, {"between": ["the products' complex", "an adduct"], "is_a_saddle": true, "energy_kJ_per_mol": 95.9, "changing_bonds_ang": ["Ge–Si 2.50", "Ge–O 1.97", "Si–O 2.44", "O–O 1.64", "O–H 1.04", "O–H 1.52"]}, {"between": ["the reactants' complex", "the products' complex"], "is_a_saddle": true, "energy_kJ_per_mol": 113.2, "changing_bonds_ang": ["Ge–Si 2.49", "Ge–O 1.95", "Si–O 2.59", "O–O 1.66", "O–H 1.07", "O–H 1.43"]}]}, "starts_in_the_search": 14806, "doubts": ["Some of these results are doubtful; see the notes after them."], "series": ["Ge(SiH₃)–SiH₃, with OH or F on the centre, in which what changes is the number of F groups on the centre", "Ge(SiH₃)(OH)F–SiH₃ with each etchant"], "structures_ang": {"the separate cluster": ["O -0.848 0.313 -1.930", "Ge -0.339 -0.242 -0.282", "F -1.429 -1.676 -0.009", "Si -0.994 1.308 1.446", "Si 1.840 -1.202 -0.611", "H -1.659 0.847 -1.923", "H -0.718 0.681 2.760", "H -2.442 1.588 1.293", "H -0.202 2.551 1.288", "H 2.783 -0.117 -0.976", "H 2.266 -1.853 0.650", "H 1.742 -2.198 -1.706"], "the reactants' complex": ["O 0.795 -1.068 -0.325", "Ge -0.484 -1.024 0.944", "F -1.113 0.701 0.796", "Si -2.412 -2.314 0.294", "Si 0.674 -1.028 3.052", "O 0.482 2.897 0.789", "O 1.089 2.790 -0.513", "O -0.779 1.926 -2.370", "O -0.259 -0.718 -2.771", "O 2.768 0.776 -0.142", "H 0.419 -1.005 -1.248", "H -2.060 -3.752 0.363", "H -3.519 -2.003 1.230", "H -2.770 -1.927 -1.092", "H -0.285 -0.636 4.111", "H 1.782 -0.047 2.956", "H 1.199 -2.391 3.303", "H -0.666 2.487 -3.152", "H 1.785 2.075 -0.378", "H -0.137 2.130 0.807", "H -0.112 2.255 -1.720", "H -1.112 -1.174 -2.835", "H -0.486 0.244 -2.685", "H 3.106 0.758 0.767", "H 2.094 0.049 -0.181"], "held point 1": ["O -0.267 -0.597 3.357", "Ge -0.213 0.718 2.058", "F 1.653 0.674 1.729", "Si -0.205 2.668 3.516", "Si -1.288 0.091 -0.187", "O -2.005 -0.585 -1.940", "O -2.537 0.528 -2.708", "O 1.671 -2.055 -1.622", "O -0.004 -1.459 -3.308", "O 2.656 0.081 -0.667", "H -0.456 -1.464 2.963", "H -1.567 2.922 4.060", "H 0.728 2.472 4.660", "H 0.223 3.878 2.763", "H -0.877 -1.320 0.028", "H -2.628 0.557 0.237", "H -0.407 1.054 -0.886", "H 2.068 -1.188 -1.214", "H -3.497 0.422 -2.592", "H 3.618 0.007 -0.564", "H 0.913 -1.802 -2.384", "H -0.834 -1.131 -2.809", "H -0.276 -2.238 -3.819", "H 2.307 0.300 0.232", "H 1.223 -2.533 -0.902"], "intermediate 1": ["O -0.224 -0.594 3.228", "Ge -0.261 0.813 2.001", "F 1.624 0.822 1.635", "Si -0.142 2.617 3.659", "Si -1.382 0.158 -0.376", "O -1.979 -0.519 -1.933", "O -2.550 0.534 -2.756", "O 1.685 -2.079 -1.515", "O 0.012 -1.635 -3.319", "O 2.582 0.112 -0.709", "H -0.429 -1.428 2.778", "H -1.459 2.830 4.325", "H 0.860 2.334 4.727", "H 0.238 3.909 3.019", "H -0.887 -1.194 -0.011", "H -2.675 0.644 0.156", "H -0.466 1.175 -0.939", "H 2.058 -1.157 -1.156", "H -3.502 0.332 -2.713", "H 3.547 0.074 -0.618", "H 0.974 -1.907 -2.282", "H -0.788 -1.245 -2.865", "H -0.291 -2.453 -3.743", "H 2.234 0.376 0.183", "H 1.223 -2.517 -0.778"], "saddle 1": ["O -0.417 0.147 -1.910", "Ge -1.177 -1.504 -1.330", "F -0.161 -2.608 -2.451", "Si -3.198 -1.519 -2.736", "Si -0.062 -1.317 1.133", "O 0.833 -0.719 2.565", "O 1.798 -1.707 3.020", "O 1.920 1.507 1.358", "O 0.284 3.507 1.973", "O 1.738 1.201 -1.037", "H -0.568 0.375 -2.840", "H -3.769 -2.894 -2.821", "H -2.923 -1.059 -4.129", "H -4.258 -0.635 -2.173", "H 1.133 -1.581 0.293", "H -0.794 -0.027 1.105", "H -0.753 -2.508 1.667", "H 1.306 2.257 1.616", "H 2.641 -1.354 2.681", "H 2.473 0.642 -1.341", "H 1.618 0.716 1.874", "H 0.301 3.738 2.916", "H -0.639 3.260 1.798", "H 0.866 0.762 -1.379", "H 1.810 1.322 0.147"], "intermediate 2": ["O 1.648 0.153 -0.694", "Ge 1.408 -0.892 -2.432", "F 0.272 -2.185 -1.592", "Si -0.528 0.554 -3.118", "Si -1.523 2.382 0.650", "O -0.433 1.083 0.732", "O -0.956 0.105 1.665", "O 1.308 -0.708 3.081", "O -1.771 -1.729 0.025", "O 3.142 -0.983 1.105", "H 0.859 0.476 -0.186", "H -1.634 0.653 -2.120", "H -1.140 0.017 -4.371", "H -0.107 1.954 -3.430", "H -1.632 3.005 1.987", "H -2.841 1.898 0.188", "H -0.872 3.274 -0.331", "H -1.282 -0.629 1.036", "H 0.481 -0.456 2.609", "H 1.083 -1.514 3.570", "H 3.268 -1.924 0.904", "H -2.490 -1.371 -0.518", "H -1.033 -1.904 -0.608", "H 2.264 -0.299 -0.025", "H 2.512 -0.961 1.875"], "saddle 2": ["O 1.363 -0.557 -1.288", "Ge 0.479 1.145 -1.966", "F 1.686 1.204 -3.413", "Si 1.851 2.644 -0.521", "Si -1.811 1.077 1.907", "O -2.398 0.108 0.664", "O -1.466 0.481 -0.585", "O 2.196 -0.454 1.215", "O -1.916 -2.611 0.491", "O -0.180 -2.636 -1.600", "H 0.773 -1.373 -1.400", "H 1.349 2.728 0.881", "H 1.779 4.025 -1.084", "H 3.294 2.272 -0.462", "H -0.391 0.762 2.186", "H -2.663 0.713 3.064", "H -1.955 2.508 1.559", "H -0.825 -2.677 -0.845", "H -2.151 0.857 -1.172", "H 2.432 -1.329 1.565", "H 1.477 -0.144 1.790", "H -2.753 -3.065 0.311", "H -2.156 -1.662 0.595", "H 1.671 -0.547 -0.332", "H 0.314 -3.469 -1.562"], "the products' complex": ["O 1.445 -0.638 -0.933", "Ge 1.375 -0.511 0.838", "F 1.628 -2.181 1.435", "Si 2.894 1.070 1.795", "Si -1.550 -1.193 1.929", "O -1.297 1.864 -0.387", "O -0.344 -0.252 1.288", "O -2.656 -0.113 -1.718", "O -0.653 -1.943 -1.915", "O 0.948 1.878 -2.029", "H 0.671 -1.149 -1.322", "H 2.793 0.918 3.263", "H 4.243 0.741 1.289", "H 2.436 2.401 1.340", "H -1.725 -2.435 1.140", "H -1.232 -1.548 3.334", "H -2.790 -0.385 1.882", "H -3.378 -0.406 -1.141", "H -0.979 1.255 0.309", "H -0.512 1.978 -0.973", "H -2.231 0.644 -1.238", "H -1.414 -1.306 -1.869", "H -0.562 -2.167 -2.854", "H 1.657 2.484 -1.766", "H 1.232 0.995 -1.696"]}, "notes_on_the_results": {"doubts": ["The highest point of the climb is held point 1, and no saddle, so the barrier is only a rough one."]}, "run_times": ["search by a learned potential (OrbMol-v2) plus a model of solvation, 3 runs (25 atoms): 291 to 757 s each on 32 vCPUs (AMD EPYC).", "convergence of saddles, with the descents to their ends, by B3LYP-D4 in C-PCM water, in PySCF, 18 runs (25 atoms): 82 to 3,474 s each on 8 vCPUs (AMD EPYC, Intel Xeon).", "relaxation of the lowest candidates by B3LYP-D4 in C-PCM water, in PySCF, 5 runs (25 atoms): 415 to 1,423 s each on 8 vCPUs (AMD EPYC, Intel Xeon).", "vibrations by B3LYP-D4 in C-PCM water, in PySCF, 11 runs (13 to 25 atoms): 146 to 954 s each on 16 vCPUs (AMD EPYC, Intel Xeon).", "def2-TZVPD single points in PySCF, in four functionals in SMD water, and in ωB97M-V also in C-PCM and a vacuum, 25 runs (3 to 25 atoms): 18 to 1,325 s each on 4 vCPUs (AMD EPYC, Intel Xeon).", "search by a learned potential (OrbMol-v2) plus a model of solvation, 5 runs (12 to 25 atoms): 20 to 827 s each on 16 vCPUs (AMD EPYC).", "relaxed scan of a bond by B3LYP-D4 in C-PCM water, in PySCF (25 atoms): 497 s on 8 vCPUs (Intel Xeon).", "relaxation of the lowest candidates by B3LYP-D4 in C-PCM water, in PySCF, 5 runs (3 to 13 atoms): 17 to 201 s each on 4 vCPUs (AMD EPYC).", "vibrations by B3LYP-D4 in C-PCM water, in PySCF, 4 runs (3 to 13 atoms): 7 to 341 s each on 4 vCPUs (AMD EPYC, Intel Xeon).", "search by a learned potential (OrbMol-v2) plus a model of solvation, 2 runs (3 to 4 atoms): 10 to 60 s each on 4 vCPUs (AMD EPYC)."]}